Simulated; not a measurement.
{"material": "amorphous SiO₂/largely crystalline HfO₂ with an oxide layer of 75% Sn and 25% Ce", "family": "dipole layers between amorphous silica and largely crystalline hafnia", "design": {"dopant": "Sn", "codopant": "Ce", "share": 25}, "added_cations_1e14_per_cm2": {"Ce": 1.81, "Sn": 5.44}, "method": "Learned potentials made this structure. NEP89 quenched the two films, and PET-MAD relaxed them, and then, with every mass set to 25 u, melted the middle of the stack at 5000 K, held it at 3200 K for 4.5 ps, cooled it to 1400 K in 9 ps and then to 100 K, and relaxed it. r²SCAN at 500 eV (PAW, Γ point, dipole correction) then relaxed it for up to 12 steps, towards 0.12 eV/Å. Atoms tagged 0 stayed where the potentials put them, and those tagged 2 moved as one body. The undoped stacks' and crystalline oxides' values were calculated beforehand in the DFT code, with the same PAW files. A threshold shift is the vacuum step of a blank, which is the same stack with a layer of HfO₂, less this stack's.", "check_against_measurements": "This method missed its check: for six elements, differences between mean shifts were 0.32 V off, where 0.25 was allowed and predicting no change gives 0.44. That supports a large change's direction, and not its size. The other quantities are unchecked. No measured shift was compared for Ce. No measured shift was compared for Sn.", "limits": "There is no silicon channel, gate metal or fixed charge, and the layer was put at the interface by hand. The potentials have no explicit long-range electrostatics. PET-MAD's energies favour large dipoles more than r²SCAN's do, so it probably exaggerates differences between layers. The slab's free faces can set its gap. The melt's height is fixed by an assumed volume for each oxide, which the added thickness mostly repeats.", "note": "This is one small glass. Its step scatters from glass to glass by 0.6 to 1.2 V, depending on the layer, so only the mean of many is a prediction. A state's shares are as the DFT code divides it among the atoms, and another division would give other shares.", "zero_of_the_shifts": "The blank only adds HfO₂ to HfO₂, which should shift nothing, yet its vacuum step lies 0.26 ± 0.05 V from that of the stack with no layer, for an unknown cause. So the zero of these shifts is unsure by about that much, and those from the blank were mostly more negative than the measured ones. This layer's mean shift is negative from the blank and positive from the stack with no layer, so the calculation doesn't show which way it moves a threshold.", "threshold_shift_of_all_cells_V": {"mean": -0.17, "standard_error": 0.061, "cells": 120, "mean_from_the_stack_with_no_layer": 0.108}, "r2SCAN": {"vacuum_step_hafnia_less_silica_eV": -0.495, "slab_gap_eV": 1.152, "highest_filled_state_shares": {"Si": 0.0, "O": 0.95, "Hf": 0.05, "Sn": 0.0, "Ce": 0.0}, "lowest_empty_state_shares": {"Si": 0.0, "O": 0.03, "Hf": 0.0, "Sn": 0.0, "Ce": 0.97}, "threshold_shift_V": -1.014, "largest_force_left_eV_per_angstrom": 0.103, "dopants": {"Ce": {"effective_coordination_number": 3.98, "oxygen_bond_angstrom": 2.179, "share_of_its_oxygens_on_Si": 0.38, "share_of_its_oxygens_on_Hf": 0.62}, "Sn": {"effective_coordination_number": 4.85, "oxygen_bond_angstrom": 2.022, "share_of_its_oxygens_on_Si": 0.28, "share_of_its_oxygens_on_Hf": 0.76}}, "Si_O_Si_bridges": 40, "oxygens_on_one_Si": 16, "O_O_bonds": 0}, "structure_from_the_learned_potentials": {"cell_angstrom": [10.5, 10.5, 30.0], "elements": "Si O O O O O O Si O Si O O Si O Si Si O O O O O O O Si O Si Si Si O Si O O Si O Si O O O Si Si O O O O O O Si Si O O O O O O Si Si O O O O O Si Si O O O O Si O Si O Si O Hf Hf O Hf Hf Hf O O Hf Hf O O Hf Hf O Hf O O O O O O O Hf O Hf Hf O O O Hf O O O O O O Hf O O Hf O O O Hf O O O Hf O O O Hf O Hf O O O O O O O Hf Hf O Hf Hf O O O O Sn O O O O Sn O O Ce O Ce O O O O Sn O O O Sn O Sn O Sn", "tags": "000101010101000101100110101010011100000101101001111000110010110010111110122221212221221211212122211112212211221111111222222112211121212112212111111111111111111111111111", "positions_angstrom": [[4.192, 7.309, 6.517], [10.113, 2.678, 7.193], [5.676, 0.878, 5.395], [4.432, 4.82, 12.363], [7.445, 2.252, 6.901], [4.427, 9.42, 12.786], [2.158, 2.069, 6.672], [6.393, 1.136, 11.596], [2.629, 6.923, 6.29], [1.836, 2.363, 12.753], [1.363, 6.406, 8.618], [2.651, 5.935, 10.905], [7.486, 5.762, 8.852], [6.693, 7.176, 8.738], [5.198, 10.013, 6.214], [8.813, 0.226, 9.994], [8.448, 8.192, 6.651], [9.171, 3.467, 11.701], [0.346, 9.23, 12.76], [10.499, 6.681, 6.25], [5.989, 3.708, 5.527], [3.696, 3.412, 10.265], [0.79, 7.805, 10.714], [3.377, 1.341, 7.467], [2.499, 9.754, 11.042], [1.363, 6.176, 6.99], [8.061, 8.31, 15.763], [5.959, 2.256, 6.277], [5.73, 5.0, 18.05], [1.162, 3.162, 7.353], [6.44, 9.789, 7.235], [0.551, 4.526, 17.023], [1.254, 6.353, 10.191], [10.343, 10.327, 10.437], [8.837, 1.728, 7.498], [5.156, 6.067, 6.158], [8.263, 9.516, 9.054], [6.666, 4.734, 7.898], [5.213, 7.354, 9.355], [10.343, 4.532, 12.052], [4.788, 8.552, 5.611], [6.622, 2.672, 11.097], [4.949, 5.846, 9.966], [4.737, 2.256, 7.378], [7.775, 0.341, 11.237], [1.644, 3.34, 8.909], [6.424, 5.077, 6.303], [5.96, 3.323, 17.907], [7.165, 2.987, 16.906], [3.446, 2.283, 12.882], [1.112, 3.846, 12.788], [8.926, 6.031, 8.168], [8.643, 1.626, 9.106], [3.774, 10.405, 6.883], [3.934, 4.905, 10.831], [7.611, 3.91, 11.477], [4.245, 7.67, 8.115], [7.83, 5.786, 5.803], [4.806, 8.413, 10.507], [1.404, 4.589, 6.667], [7.145, 4.365, 12.959], [0.902, 9.356, 11.236], [8.938, 6.659, 6.658], [8.978, 0.225, 6.886], [1.116, 1.392, 13.809], [2.813, 1.052, 8.965], [0.213, 5.224, 10.64], [2.476, 2.378, 9.897], [1.625, 1.922, 11.179], [4.129, 9.738, 11.234], [7.608, 5.079, 10.326], [8.029, 9.513, 7.443], [3.253, 5.936, 16.208], [9.575, 1.617, 24.178], [4.328, 9.45, 23.077], [0.829, 8.011, 24.602], [6.076, 1.615, 24.179], [2.498, 7.882, 15.909], [9.575, 6.866, 24.177], [9.117, 8.182, 16.946], [2.577, 8.333, 22.785], [7.825, 9.453, 23.08], [2.577, 6.863, 24.174], [4.272, 4.598, 20.976], [0.823, 5.57, 24.544], [0.826, 4.199, 23.076], [10.191, 6.482, 17.229], [7.821, 5.573, 24.551], [9.57, 4.905, 20.051], [4.593, 0.643, 15.592], [7.827, 2.765, 24.604], [8.743, 7.711, 14.363], [6.077, 3.085, 22.789], [3.156, 3.518, 15.112], [7.828, 8.014, 24.605], [4.326, 8.011, 24.603], [7.825, 4.203, 23.078], [6.194, 2.992, 19.484], [3.772, 0.729, 17.398], [5.995, 5.166, 20.236], [0.788, 1.753, 20.616], [2.576, 3.083, 22.784], [4.324, 2.762, 24.603], [5.555, 9.948, 14.449], [7.822, 0.324, 24.553], [9.564, 0.364, 22.593], [7.256, 9.647, 15.418], [2.705, 7.46, 20.005], [0.829, 2.761, 24.602], [2.572, 0.359, 22.592], [4.326, 8.501, 19.414], [7.711, 0.661, 20.42], [4.422, 9.795, 20.987], [2.534, 5.501, 20.411], [8.841, 5.045, 15.628], [2.823, 4.705, 18.7], [7.81, 4.649, 20.934], [0.827, 9.449, 23.076], [9.575, 8.338, 22.789], [6.072, 0.362, 22.593], [0.823, 0.32, 24.546], [4.326, 4.2, 23.076], [2.573, 5.609, 22.591], [5.652, 5.211, 14.982], [8.798, 5.259, 18.21], [6.077, 6.863, 24.178], [6.07, 5.612, 22.591], [5.714, 0.982, 20.376], [0.854, 4.526, 20.909], [1.07, 9.503, 21.04], [4.327, 0.32, 24.548], [9.746, 5.774, 12.962], [6.077, 8.336, 22.789], [2.621, 10.015, 18.852], [9.564, 5.613, 22.592], [7.604, 5.832, 14.28], [2.378, 0.668, 20.595], [9.576, 3.087, 22.789], [2.576, 1.614, 24.176], [0.841, 8.639, 19.286], [4.326, 5.569, 24.547], [4.233, 8.008, 17.463], [9.408, 2.983, 19.072], [5.627, 7.063, 19.849], [0.969, 1.084, 15.743], [3.909, 1.84, 20.289], [10.133, 10.129, 18.844], [2.299, 7.424, 13.709], [0.651, 6.993, 15.455], [2.513, 4.065, 16.906], [4.526, 8.154, 15.034], [2.112, 1.991, 17.134], [4.882, 3.213, 14.094], [6.132, 1.062, 13.204], [4.382, 7.02, 13.125], [5.258, 0.003, 18.64], [4.57, 2.665, 17.376], [1.4, 7.657, 17.599], [6.36, 7.152, 13.132], [5.185, 6.414, 16.606], [10.385, 6.766, 19.437], [5.063, 0.515, 10.826], [6.976, 7.09, 16.013], [9.119, 3.533, 17.02], [2.11, 9.976, 16.043], [0.189, 7.449, 13.616], [9.733, 1.822, 16.151], [9.545, 1.144, 19.976]]}, "structure_after_r2SCAN": {"cell_angstrom": [10.5, 10.5, 30.0], "elements": "Si O O O O O O Si O Si O O Si O Si Si O O O O O O O Si O Si Si Si O Si O O Si O Si O O O Si Si O O O O O O Si Si O O O O O O Si Si O O O O O Si Si O O O O Si O Si O Si O Hf Hf O Hf Hf Hf O O Hf Hf O O Hf Hf O Hf O O O O O O O Hf O Hf Hf O O O Hf O O O O O O Hf O O Hf O O O Hf O O O Hf O O O Hf O Hf O O O O O O O Hf Hf O Hf Hf O O O O Sn O O O O Sn O O Ce O Ce O O O O Sn O O O Sn O Sn O Sn", "tags": "000101010101000101100110101010011100000101101001111000110010110010111110122221212221221211212122211112212211221111111222222112211121212112212111111111111111111111111111", "positions_angstrom": [[4.192, 7.309, 6.517], [10.113, 2.678, 7.193], [5.676, 0.878, 5.395], [4.425, 4.932, 12.393], [7.445, 2.252, 6.901], [4.477, 9.57, 12.758], [2.158, 2.069, 6.672], [6.415, 1.249, 11.543], [2.629, 6.923, 6.29], [1.856, 2.492, 12.806], [1.363, 6.406, 8.618], [2.632, 5.992, 10.921], [7.486, 5.762, 8.852], [6.693, 7.176, 8.738], [5.198, 10.013, 6.214], [8.813, 0.236, 9.987], [8.448, 8.192, 6.651], [9.174, 3.602, 11.806], [0.397, 9.367, 12.704], [10.499, 6.681, 6.25], [5.989, 3.708, 5.527], [3.68, 3.459, 10.302], [0.809, 7.883, 10.677], [3.377, 1.341, 7.467], [2.549, 9.8, 10.996], [1.363, 6.176, 6.99], [8.128, 8.63, 15.637], [5.959, 2.256, 6.277], [5.833, 5.576, 18.078], [1.162, 3.162, 7.353], [6.44, 9.789, 7.235], [0.633, 5.096, 17.069], [1.246, 6.413, 10.19], [10.367, 10.383, 10.375], [8.837, 1.728, 7.498], [5.156, 6.067, 6.158], [8.263, 9.516, 9.054], [6.666, 4.734, 7.898], [5.213, 7.354, 9.355], [10.361, 4.668, 12.077], [4.788, 8.552, 5.611], [6.675, 2.784, 11.071], [4.932, 5.866, 9.976], [4.737, 2.256, 7.378], [7.775, 0.394, 11.227], [1.644, 3.34, 8.909], [6.424, 5.077, 6.303], [6.079, 3.905, 17.96], [7.294, 3.498, 17.011], [3.453, 2.435, 13.042], [1.166, 3.986, 12.744], [8.926, 6.031, 8.168], [8.643, 1.626, 9.106], [3.774, 10.405, 6.883], [3.91, 4.958, 10.868], [7.618, 4.026, 11.53], [4.245, 7.67, 8.115], [7.83, 5.786, 5.803], [4.834, 8.458, 10.49], [1.404, 4.589, 6.667], [7.114, 4.54, 12.981], [0.944, 9.437, 11.183], [8.938, 6.659, 6.658], [8.978, 0.225, 6.886], [1.087, 1.633, 13.923], [2.813, 1.052, 8.965], [0.178, 5.308, 10.63], [2.486, 2.395, 9.913], [1.695, 1.95, 11.247], [4.178, 9.81, 11.193], [7.622, 5.155, 10.346], [8.029, 9.513, 7.443], [3.315, 6.417, 16.258], [9.745, 2.42, 24.2], [4.497, 10.254, 23.099], [0.998, 8.815, 24.623], [6.246, 2.418, 24.2], [2.57, 8.358, 15.902], [9.745, 7.67, 24.198], [9.157, 8.663, 16.85], [2.747, 9.137, 22.806], [7.995, 10.256, 23.102], [2.747, 7.666, 24.196], [4.454, 5.305, 20.988], [0.993, 6.374, 24.565], [0.996, 5.003, 23.097], [10.321, 7.084, 17.324], [7.991, 6.376, 24.572], [9.734, 5.533, 20.087], [4.745, 1.106, 15.602], [7.997, 3.569, 24.626], [8.814, 7.936, 14.289], [6.246, 3.889, 22.81], [3.188, 3.991, 15.153], [7.997, 8.818, 24.626], [4.496, 8.815, 24.624], [7.995, 5.006, 23.1], [6.348, 3.603, 19.538], [3.956, 1.289, 17.436], [6.177, 5.837, 20.241], [0.974, 2.406, 20.576], [2.746, 3.886, 22.805], [4.494, 3.566, 24.624], [5.525, 10.272, 14.421], [7.991, 1.127, 24.574], [9.734, 1.167, 22.615], [7.282, 9.924, 15.22], [2.887, 8.108, 20.012], [0.999, 3.565, 24.624], [2.742, 1.162, 22.614], [4.531, 9.13, 19.408], [7.899, 1.192, 20.451], [4.594, 10.468, 20.994], [2.711, 6.154, 20.426], [8.867, 5.284, 15.55], [2.91, 5.271, 18.737], [7.979, 5.36, 20.965], [0.997, 10.253, 23.098], [9.745, 9.141, 22.811], [6.241, 1.166, 22.614], [0.993, 1.124, 24.567], [4.496, 5.004, 23.097], [2.743, 6.412, 22.613], [5.666, 5.564, 14.994], [8.927, 5.853, 18.24], [6.246, 7.667, 24.199], [6.24, 6.415, 22.612], [5.902, 1.601, 20.383], [1.02, 5.227, 20.947], [1.23, 10.199, 21.047], [4.497, 1.124, 24.57], [9.84, 5.944, 12.982], [6.247, 9.14, 22.811], [2.813, 10.606, 18.859], [9.734, 6.416, 22.613], [7.633, 6.07, 14.259], [2.564, 1.326, 20.592], [9.746, 3.891, 22.811], [2.746, 2.417, 24.197], [1.054, 9.264, 19.323], [4.496, 6.373, 24.569], [4.378, 8.512, 17.487], [9.528, 3.583, 19.15], [5.846, 7.726, 19.849], [1.044, 1.499, 15.889], [4.092, 2.447, 20.15], [10.343, 10.753, 18.812], [2.363, 7.672, 13.722], [0.719, 7.5, 15.503], [2.571, 4.574, 16.962], [4.598, 8.47, 15.041], [2.236, 2.497, 17.194], [4.894, 3.463, 14.196], [6.133, 1.263, 13.141], [4.432, 7.158, 13.164], [5.458, 0.56, 18.638], [4.712, 3.235, 17.367], [1.521, 8.242, 17.619], [6.395, 7.343, 13.054], [5.252, 6.902, 16.58], [10.512, 7.416, 19.466], [5.096, 0.602, 10.768], [7.082, 7.403, 15.965], [9.234, 4.054, 17.103], [2.282, 10.452, 16.076], [0.268, 7.625, 13.613], [9.864, 2.306, 16.329], [9.732, 1.725, 20.011]]}, "run_times": ["melt and quench of 2 cells with the learned potential PET-MAD, 64 runs (168 atoms): 2,030 to 7,468 s each on 4 vCPUs (AMD EPYC, Intel Xeon).", "r²SCAN relaxation, 128 runs (168 atoms): 374 to 7,427 s each on 16 vCPUs (AMD EPYC, Intel Xeon).", "HSE06 single point, 3 runs (168 atoms): 549 to 1,929 s each on 16 vCPUs (AMD EPYC, Intel Xeon)."]}